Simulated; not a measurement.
{"formula": "Sr3AcMn2O8", "space_group": "Amm2", "property": "lattice thermal conductivity", "of": {"temperature_K": 300}, "method": {"name": "the phonons' Boltzmann equation with three-phonon, four-phonon and isotope scattering but none by electrons or spins, and wave-like tunnelling between branches, on forces from r²SCAN+U", "program": "The DFT code, phono3py 4.13 and FourPhonon 1.3, with our own scripts for the force constants", "known_error": "In our test on six metals, against the lattice's part in published calculations that have the electrons' scattering, three came within 15% and three were about 2 to 4 times too high, and four carbides and nitrides that we checked for their high values were 4 to 9 times too high."}, "notes": ["The crystal is taken as perfectly ordered, and any mixing of its elements on one kind of site, as in a solid solution, would usually lower the conductivity, and greatly if their masses differ widely.", "The conductivity is a mean over directions, for the perfect lattice as it is at 0 K, whether or not that survives to this temperature.", "The force constants were fitted to the forces in 100 randomly displaced supercells, without the long-range forces of Born charges, which need a gap.", "The forces are those of the ferromagnetic state that was calculated, at 0 K. Heat that the spins carry is left out, and so is their scattering of phonons. That scattering would lower the lattice's part, above all where the spins are disordered.", "The strongest bonds set the cubic forces' share, which says little of a loosely held atom.", "The carriers' medians are weighted by the heat that each mode carries, and that of the free path needn't be the product of the other two. These medians follow whichever modes still carry the heat, so more scattering can raise them.", "Branches are counted from the lowest at each wavevector.", "The phonons' mesh has 486 wavevectors, and a listed mode's share of the heat is that of all its equivalent wavevectors together. The modes nearest Γ also stand for the longer waves that the mesh misses, so their shares, and those of the lowest frequencies, depend on the mesh.", "Tunnelling between branches is in the conductivity, and is left out of the shares of the heat and of the medians.", "An element's sites are numbered in the order in which the structure lists them.", "The heat capacity and the diffusivity too are the vibrations' alone.", "The supercells' electrons are smeared by 0.2 eV, which weakens any anomaly that comes from the Fermi surface.", "Ac is taken as one isotope, and the defects that radioactive decay leaves in a real crystal, which lower its conductivity, are left out.", "Wavevectors q are in the reciprocal axes of the conventional cell.", "The vibrations are calculated without spin–orbit coupling, which can shift them with such heavy atoms.", "The remaining notes are on the crystal's structure and ground state.", "r²SCAN+U can choose the wrong magnetic order, or give one to a crystal that really has none."], "caution": "Some of these results are doubtful; see the notes after them.", "structure": {"cell": {"a": 5.505, "b": 5.51, "c": 12.492}, "sites": [["Sr", "2a", 0, 0, 0], ["Sr", "2a", 0, 0, 0.281], ["Sr", "2b", 0.5, 0, 0.497], ["Mn", "2a", 0, 0, 0.6355], ["Mn", "2b", 0.5, 0, 0.1371], ["Ac", "2b", 0.5, 0, 0.7817], ["O", "2a", 0, 0, 0.4813], ["O", "2a", 0, 0, 0.7977], ["O", "2b", 0.5, 0, 0.2971], ["O", "2b", 0.5, 0, 0.9798], ["O", "8f", 0.2524, 0.2488, 0.6398]], "relaxed_in": "r²SCAN+U (U = 1.7 eV on Mn)", "starting_structure": "a guess, made by putting other elements into another crystal's structure, and relaxing or resizing it with learned potentials"}, "values": {"conductivity_W_per_m_K": 4.5, "conductivity_by_axis_W_per_m_K": {"a": 4.7, "b": 4.7, "c": 4.1}, "isotopically_pure_conductivity_W_per_m_K": 4.5, "conductivity_in_100_nm_grains_W_per_m_K": 3.2, "conductivity_by_axis_within_one_100_nm_grain_W_per_m_K": {"a": 3.5, "b": 3.6, "c": 2.5}, "frequency_below_which_heat_is_carried_in_100_nm_grains_cm-1": {"50%": 76, "90%": 423}, "percent_of_heat_by_the_lowest_three_branches_in_100_nm_grains": 57, "lattice_thermal_diffusivity_mm2_per_s": 1.7, "isochoric_heat_capacity_MJ_per_m3_K": 2.57, "heat_carriers": {"median_free_path_nm": 31, "median_speed_km_per_s": 3.1, "median_lifetime_ps": 11, "percent_of_heat_capacity_that_carries_half_the_heat": 0.57}, "frequency_below_which_heat_is_carried_cm-1": {"50%": 66, "90%": 364}, "percent_of_heat_by_frequency_cm-1": {"0 to 50": 35, "50 to 100": 35, "100 to 150": 6, "150 to 200": 3, "200 to 250": 5, "250 to 300": 3, "300 to 350": 2, "350 to 400": 3, "400 to 450": 2, "450 to 500": 3, "over 500": 3}, "percent_of_heat_by_branch": {"1": 21, "2": 27, "3": 22, "4": 0, "5": 1, "6": 0, "7 to 42": 28}, "modes_that_carry_the_most_heat": [{"branch": 2, "at": "q = (1/9, 0, 0)", "equivalent_wavevectors": 2, "frequency_cm-1": 23, "speed_km_per_s": 3.4, "lifetime_ps": 92, "percent_of_heat": 3.8}, {"branch": 3, "at": "q = (0, 1/9, 1/3)", "equivalent_wavevectors": 4, "frequency_cm-1": 66, "speed_km_per_s": 5.3, "lifetime_ps": 17, "percent_of_heat": 3.7}, {"branch": 2, "at": "q = (0, 0, 1/3)", "equivalent_wavevectors": 2, "frequency_cm-1": 29, "speed_km_per_s": 3.1, "lifetime_ps": 75, "percent_of_heat": 3.7}, {"branch": 3, "at": "q = (1/9, 0, 1/3)", "equivalent_wavevectors": 4, "frequency_cm-1": 66, "speed_km_per_s": 5.2, "lifetime_ps": 17, "percent_of_heat": 3.6}, {"branch": 1, "at": "q = (0, 0, 1/3)", "equivalent_wavevectors": 2, "frequency_cm-1": 28, "speed_km_per_s": 3.1, "lifetime_ps": 72, "percent_of_heat": 3.5}, {"branch": 3, "at": "q = (1/9, 1/9, 1/3)", "equivalent_wavevectors": 8, "frequency_cm-1": 74, "speed_km_per_s": 4.8, "lifetime_ps": 12, "percent_of_heat": 3.5}, {"branch": 1, "at": "q = (0, 1/9, 0)", "equivalent_wavevectors": 2, "frequency_cm-1": 22, "speed_km_per_s": 3.3, "lifetime_ps": 80, "percent_of_heat": 3.1}, {"branch": 1, "at": "q = (1/9, 1/9, 0)", "equivalent_wavevectors": 4, "frequency_cm-1": 31, "speed_km_per_s": 3.5, "lifetime_ps": 35, "percent_of_heat": 2.8}], "heat_capacity_weighted_anharmonic_linewidth_percent_of_frequency": 2.5, "cubic_forces_at_classical_thermal_displacements_percent_of_harmonic": 14, "four_phonon_percent_of_heat_carrying_phonons_scattering": 6, "tunnelling_percent_of_conductivity": 10}, "ground_state": {"method": "r²SCAN+U", "program": "dft", "energy_above_hull_meV_per_atom": 0, "magnetic_order": "ferromagnetic", "kind_of_order_is_decided_in_this_method": false}, "notes_on_the_results": {"notes": ["In r²SCAN+U the crystal has no gap, or one of under 0.1 eV. Heat that electrons carry, which is most of a good metal's, is left out, and so is their scattering of phonons. In our test, InAs, InSb and black phosphorus, whose calculated gaps are under 0.1 eV, came within 13% of their measured conductivities. Cu, TiC and θ-TaN came within 15% of the lattice's part in published calculations that have that scattering, but W was 4 times as high. Al was about 2 to 3.5 times as high as published even without it. TiN, HfN, TaC and NbC, which were checked for their high values, were 4 to 9 times as high as published lattice parts.", "The conductivity would be 6% higher without four-phonon scattering, and 1% lower in the relaxation-time approximation.", "Our own correction for the longest sound waves, which phono3py's mesh samples poorly, gives 16% of the conductivity.", "The grains' walls are taken to scatter every phonon. The conductivity in grains includes 0.45 W/(m K) of tunnelling, which was calculated again with the walls' scattering added to the modes' widths. The values by axis within one grain include tunnelling.", "Tunnelling isn't calculated again for the mean values without four-phonon scattering and with one isotope of each element, but is held at 0.45 W/(m K).", "By the fitted force constants, the lowest optical mode at Γ is 97 cm⁻¹, moving the atoms mostly along a, with 50% of its kinetic energy on Ac, 35% on Sr (32% on Sr3) and 13% on O; and the lowest mode of the waves that double the cell, at the zone-boundary point q = (0, 0, 1), is 63 cm⁻¹, moving the atoms mostly along a, with 62% of its kinetic energy on Ac, 18% on Sr and 10% on Mn. A mode can be low because its atoms are heavy, so these shares needn't show which atom is held most loosely.", "A separate calculation of its harmonic spectrum, by frozen waves, found no imaginary mode at its own wavevectors.", "The remaining notes are on the crystal's structure and ground state.", "The magnetic order is undecided, since the lowest states are too close to rank with confidence.", "The crystal comes out as a metal with its U, which suits insulators: a U favours moments, and an order of charges or orbitals that would open a gap can be missed."]}, "run_times": {"this_property": ["Drawing of randomly displaced supercells: 2 s on 4 vCPUs (AMD EPYC).", "r²SCAN+U single point, 104 runs (spin-polarised): from 2.1 min (42 atoms, 30 k-points) to 34 min (70 atoms, 32 k-points) on 16 vCPUs, summing to 14 h.", "phono3py and FourPhonon, phonon Boltzmann transport with three-phonon scattering and randomly sampled four-phonon processes, after a fit of force constants to given forces (14 atoms, 486 three-phonon q-points): 4.8 min on 16 vCPUs (AMD EPYC).", "Together these used 219 vCPU-hours."]}}